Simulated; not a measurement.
{"material": "W(110) on NbC(110) (rock salt structure)", "family": "metal films on conducting carbides and nitrides", "design": {"metal": "W(110)", "substrate": "NbC(110)"}, "interface": "W(110) on NbC(110) (rock salt structure)", "metal_structure": "bcc", "model": "A clean film on a clean face, at 0 K. It is strained to a common cell with at least six of its atoms to a layer, and never to a smaller one or a multiple of that, even where the two lattices match, so it usually meets the face at many different sites. The work of adhesion is the work to part them, or twice the metal's surface energy if that is less. The contact angle follows from it by the Young–Dupré equation.", "method": "r²SCAN+rVV10 with PAW at 450 eV, in the DFT code. The learned potential PET-MAD searched for the face's reconstruction and the film's placing, and DFT relaxed the lowest that it found, with the ceramic's lower half held and the film's outer layers rigid. There is no dipole correction. Each material's crystal and surface energy, and an insulator's band edges, were calculated once beforehand, and aren't among this design's timed runs.", "check_against_measurements": {"summary": "The work of adhesion was compared with published wetting, mostly read at second hand (Samsonov 1980, Xiao 1996, Nicholas 1998, Frage 2002, and others). Nearly all is of liquid drops, whose works were divided by 0.78, the median ratio of the liquids' measured tensions to the calculated surface energies. Only six pairs on these crystals were scored, too few for a verdict. Changes between Ag, Cu, Co and Ni on TiN were 0.89 J/m² off, against 1.68 for predicting none. The one change of substrate was 2.7 J/m² off, against a single doubtful angle for Co on ZrN, so the least change is supported only for a change of metal. On TiN and TiC, Ag, Cu, Co and Sn came out 0.5 to 1.2 J/m² too high. Pairs that reacted in the laboratory or were disputed were left out, though some are allowed here, such as Co on TiC. The angle was not scored, and the height is unchecked. Those six are all on the rock salt structure. Two that were found later, Cu on Mo₂C and Ag on Ti₂SnC, were missed by 0.1 and 0.2 J/m². The second was calculated to wet fully, so its value is just twice silver's surface energy. The other structures are unchecked, as are films of Sb, Bi and compounds.", "properties": {"work of adhesion": {"bar": "missed, with an error in a change of 1.30 J/m² where at most 0.45 was allowed, on 4 independent changes where 8 were needed", "least_change_taken_as_resolved": "1.5 J/m²"}}}, "work_of_adhesion_J_per_m2": 5.22, "work_to_part_J_per_m2": 5.22, "work_to_part_before_sides_relax_J_per_m2": 5.71, "work_to_part_by_PET_MAD_J_per_m2": 4.66, "contact_angle_degrees": 71, "metal_surface_energy_J_per_m2": 3.91, "ceramic_surface_energy_mean_of_both_faces_J_per_m2": 3.48, "first_layer_above_highest_ceramic_atom_angstrom": 1.88, "first_layer_to_nearest_ceramic_atom": {"W–Nb": {"least_angstrom": 2.73, "mean_angstrom": 2.82}, "W–C": {"least_angstrom": 2.08, "mean_angstrom": 2.55}}, "area_angstrom2": 42.5, "film_principal_strains": [0.001, 0.001], "angle_as_laid_between_film_shortest_in_plane_bond_and_face_shortest_repeat_degrees": 15.8, "k_mesh": [5, 3, 1], "structure_relaxed_by_PET_MAD": {"cell_angstrom": [[3.165, 4.475, 0.0], [-6.329, 4.475, 0.0], [0.0, 0.0, 27.841]], "elements": ["Nb", "Nb", "Nb", "C", "C", "C", "Nb", "Nb", "Nb", "C", "C", "C", "Nb", "Nb", "Nb", "C", "C", "C", "Nb", "Nb", "Nb", "C", "C", "C", "Nb", "Nb", "Nb", "C", "C", "C", "Nb", "Nb", "Nb", "C", "C", "C", "W", "W", "W", "W", "W", "W", "W", "W", "W", "W", "W", "W", "W", "W", "W", "W", "W", "W", "W", "W", "W", "W", "W", "W"], "positions_angstrom": [[-1.582, 6.713, 5.678], [1.582, 2.238, 5.678], [-1.582, 2.238, 5.678], [-1.582, 4.476, 5.5], [-4.747, 4.476, 5.5], [1.582, 4.476, 5.5], [-3.165, 4.476, 6.98], [-0.0, 0.0, 6.98], [-0.0, 4.476, 6.98], [-3.164, 6.713, 7.043], [0.0, 2.238, 7.043], [-3.164, 2.238, 7.043], [-1.582, 6.713, 8.652], [1.582, 2.238, 8.652], [-1.582, 2.238, 8.652], [-1.582, 4.475, 8.652], [-4.747, 4.475, 8.652], [1.582, 4.475, 8.652], [-3.164, 4.493, 10.227], [-0.002, -0.008, 10.226], [-0.0, 4.479, 10.226], [-3.164, 6.714, 10.241], [0.012, 2.237, 10.245], [-3.177, 2.24, 10.245], [-1.587, 6.709, 11.864], [1.584, 2.246, 11.867], [-1.583, 2.241, 11.816], [-1.551, 4.475, 11.843], [-4.749, 4.475, 11.82], [1.547, 4.475, 11.844], [-3.169, 4.445, 13.262], [-0.0, 0.031, 13.262], [-0.003, 4.478, 13.344], [-3.171, 6.713, 13.661], [0.003, 2.203, 13.433], [-3.166, 2.273, 13.433], [-0.235, 1.924, 15.49], [1.344, 4.133, 15.768], [-1.357, 4.816, 15.77], [-3.94, 5.618, 15.598], [-2.941, 2.551, 15.492], [-2.403, 7.805, 15.598], [0.281, 0.377, 17.868], [1.834, 2.598, 17.876], [-0.821, 3.351, 17.881], [-3.457, 4.096, 17.867], [0.808, 5.598, 17.882], [-1.848, 6.352, 17.876], [-0.272, 1.862, 20.106], [1.311, 4.1, 20.106], [-1.326, 4.846, 20.106], [-3.964, 5.592, 20.106], [-2.909, 2.608, 20.106], [-2.381, 7.829, 20.106], [0.256, 0.37, 22.341], [1.838, 2.608, 22.341], [-0.799, 3.354, 22.341], [-3.436, 4.1, 22.341], [0.783, 5.592, 22.341], [-1.854, 6.338, 22.341]]}, "structure_relaxed_by_DFT": {"cell_angstrom": [[3.165, 4.475, 0.0], [-6.329, 4.475, 0.0], [0.0, 0.0, 27.841]], "elements": ["Nb", "Nb", "Nb", "C", "C", "C", "Nb", "Nb", "Nb", "C", "C", "C", "Nb", "Nb", "Nb", "C", "C", "C", "Nb", "Nb", "Nb", "C", "C", "C", "Nb", "Nb", "Nb", "C", "C", "C", "Nb", "Nb", "Nb", "C", "C", "C", "W", "W", "W", "W", "W", "W", "W", "W", "W", "W", "W", "W", "W", "W", "W", "W", "W", "W", "W", "W", "W", "W", "W", "W"], "positions_angstrom": [[-1.582, 6.713, 5.678], [1.582, 2.238, 5.678], [-1.582, 2.238, 5.678], [-1.582, 4.476, 5.5], [-4.747, 4.476, 5.5], [1.582, 4.476, 5.5], [-3.165, 4.476, 6.98], [-0.0, 0.0, 6.98], [-0.0, 4.476, 6.98], [-3.164, 6.713, 7.043], [0.0, 2.238, 7.043], [-3.164, 2.238, 7.043], [-1.582, 6.713, 8.652], [1.582, 2.238, 8.652], [-1.582, 2.238, 8.652], [-1.582, 4.475, 8.652], [-4.747, 4.475, 8.652], [1.582, 4.475, 8.652], [-3.167, 4.493, 10.238], [0.002, -0.002, 10.238], [0.0, 4.483, 10.243], [-3.164, 6.72, 10.227], [0.013, 2.247, 10.236], [-3.177, 2.242, 10.235], [-1.594, 6.725, 11.842], [1.595, 2.229, 11.843], [-1.582, 2.239, 11.841], [-1.561, 4.473, 11.818], [-4.747, 4.477, 11.804], [1.561, 4.482, 11.818], [-3.159, 4.452, 13.239], [-0.005, 0.026, 13.239], [-0.001, 4.477, 13.302], [-3.167, 6.715, 13.698], [0.003, 2.209, 13.401], [-3.167, 2.27, 13.401], [-0.249, 1.931, 15.446], [1.354, 4.102, 15.712], [-1.36, 4.847, 15.712], [-3.966, 5.623, 15.566], [-2.922, 2.543, 15.446], [-2.369, 7.801, 15.566], [0.279, 0.373, 17.805], [1.834, 2.6, 17.808], [-0.822, 3.35, 17.812], [-3.45, 4.1, 17.805], [0.816, 5.598, 17.812], [-1.84, 6.348, 17.809], [-0.267, 1.863, 20.043], [1.315, 4.101, 20.043], [-1.322, 4.847, 20.043], [-3.959, 5.593, 20.043], [-2.904, 2.609, 20.043], [-2.377, 7.83, 20.043], [0.26, 0.371, 22.278], [1.843, 2.609, 22.278], [-0.794, 3.355, 22.278], [-3.432, 4.101, 22.278], [0.788, 5.592, 22.278], [-1.849, 6.338, 22.278]]}, "notes_on_the_results": {"warnings": ["The ceramic's highest atom, from which the height is taken, is one C that stands 0.31 Å higher than the top of the bare face. It needn't have risen alone."]}, "run_times": ["search of a film's placings with PET-MAD (60 atoms): 29 s on 16 vCPUs (AMD EPYC).", "r²SCAN+rVV10 relaxation of a slab, 5 runs (24 to 60 atoms): 25 to 291 s each on 16 vCPUs (AMD EPYC, Intel Xeon)."]}